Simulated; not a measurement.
{"material": "amorphous Si₆₉Y₃₁ oxynitride with 50% N", "nominal_atomic_percent": {"N": 29.81, "O": 29.81, "Si": 27.87, "Y": 12.52}, "how_its_cells_were_made": "The learned potential PET-MAD-S 1.6 cooled 6 melts of about 104 atoms (starting temperature 3900 to 4300 K) at 86 to 94 K/ps, with its pressure corrected to DFT's, to 45% of their starting temperature, and then to 300 K in a few ps. VASP, in r²SCAN+rVV10 without spin, then relaxed each glass's atoms and volume at 0 K. Springs kept the hot anions from pairing. So fast a quench leaves more disorder than a real glass has, and the composition may really crystallise or unmix.", "cell": "Number 6 of 6. One cell's values scatter about the glass's.", "atoms_in_the_cell": {"N": 31, "O": 31, "Si": 29, "Y": 13}, "structure": {"method": "A learned potential's quench, last relaxed in r²SCAN+rVV10 by our DFT code.", "cubic_cell_side_angstrom": 10.84, "positions_angstrom": {"N": [[9.48, 6.86, 1.91], [2.72, 1.17, 8.03], [3.79, 3.68, 8.4], [0.88, 3.59, 7.46], [2.36, 5.35, 5.87], [1.44, 10.73, 10.56], [10.17, 9.34, 1.23], [5.93, 4.1, 1.73], [4.51, 6.31, 4.68], [7.77, 5.61, 8.49], [6.88, 3.17, 7.5], [4.74, 2.26, 6.3], [1.86, 9.33, 8.15], [2.13, 6.69, 3.1], [9.25, 7.69, 4.67], [7.28, 0.36, 2.72], [0.04, 0.85, 7.84], [4.59, 10.03, 7.2], [6.98, 6.16, 3.39], [8.73, 4.16, 2.9], [7.19, 6.35, 5.83], [5.12, 5.44, 7.23], [9.3, 2.86, 6.27], [2.47, 2.55, 10.57], [4.12, 7.68, 1.48], [6.28, 3.97, 4.51], [7.17, 1.48, 5.17], [8.15, 5.19, 0.33], [6.59, 8.75, 4.36], [9.51, 9.17, 7.18], [4.82, 1.84, 3.5]], "O": [[7.39, 1.46, 10.65], [8.29, 7.77, 10.37], [0.28, 5.04, 4.21], [5.18, 10.0, 2.53], [0.74, 2.01, 5.31], [10.72, 4.58, 1.23], [9.71, 1.26, 3.31], [2.49, 3.89, 3.62], [2.99, 0.53, 5.38], [8.77, 10.35, 4.96], [5.07, 1.29, 1.01], [1.72, 5.96, 8.49], [6.46, 7.92, 7.92], [9.41, 10.3, 9.59], [3.4, 7.68, 6.68], [7.45, 8.75, 1.64], [2.79, 5.36, 0.68], [5.97, 10.18, 10.2], [8.1, 0.64, 7.51], [10.69, 6.15, 6.77], [9.15, 3.33, 9.19], [10.19, 6.13, 9.66], [1.51, 7.81, 0.57], [1.78, 1.61, 2.15], [5.63, 6.0, 10.52], [10.76, 2.04, 0.5], [4.91, 1.56, 9.37], [4.01, 7.95, 9.17], [6.43, 3.73, 9.87], [1.68, 9.63, 2.38], [0.38, 9.37, 4.89]], "Si": [[2.68, 6.83, 1.41], [7.62, 7.37, 4.43], [5.91, 0.9, 10.44], [1.91, 5.35, 4.12], [5.2, 3.59, 7.47], [3.49, 8.83, 7.89], [3.84, 0.62, 6.77], [1.04, 9.4, 0.85], [6.49, 4.76, 0.3], [3.43, 2.24, 9.2], [5.71, 2.37, 4.81], [1.47, 1.44, 0.53], [3.86, 6.22, 6.19], [9.73, 9.11, 5.5], [7.88, 2.07, 6.64], [6.65, 6.39, 7.46], [8.94, 8.16, 1.05], [1.15, 5.23, 7.15], [8.59, 6.21, 9.88], [5.56, 0.8, 2.47], [7.69, 3.87, 8.84], [9.27, 5.24, 1.64], [6.0, 5.63, 4.75], [7.04, 4.45, 2.97], [1.49, 0.07, 8.63], [6.76, 9.54, 2.9], [8.32, 0.79, 4.04], [9.49, 10.66, 8.05], [10.79, 2.3, 6.8]], "Y": [[3.76, 3.25, 1.83], [0.17, 7.77, 8.38], [4.03, 8.2, 3.51], [0.16, 7.85, 3.13], [2.59, 2.98, 5.9], [9.25, 5.09, 5.41], [5.62, 8.2, 10.73], [10.83, 3.13, 2.88], [9.09, 0.58, 0.58], [0.22, 3.98, 9.95], [6.76, 9.64, 6.7], [1.34, 0.27, 4.02], [3.7, 5.71, 9.48]]}}, "density": {"method": "The volume that VASP's r²SCAN+rVV10 gave after the learned potential's quench.", "known_error": "It was 4% from the measured density (root mean square) in 45 oxide glasses and dense films.", "g_per_cm3": 3.78}, "thermal_conductivity": {"method": "Calculated by the harmonic theory of Allen and Feldman, in r²SCAN+rVV10 without spin, by our plane-wave PAW DFT code. That relaxed the cell's atoms again at its volume, to 0.003 eV/Å, and found its force constants by perturbation theory, at 500 eV and Γ. They were interpolated to 4×4×4 wavevectors, with the long-ranged forces of the Born charges. A mode's diffusivity sums its couplings to the others by the heat flux, and we gave that sum's delta function a Gaussian's standard deviation of 1.4 meV, which is four spacings of the lower half of the modes. The modes have Bose–Einstein statistics, and the structure is frozen at every temperature. Anharmonicity, the long free paths of sound waves, any electrons' heat and a film's interfaces are left out.", "known_error": "It usually reads low, and it failed its check on films. For about 55 bulk oxide glasses at room temperature, it gave a median 0.8 of the measured value, and 0.65 to 1.1 for eight in ten. About a quarter of those were measured as diffusivities, which we multiplied by our own heat capacities. For 19 oxide and nitride films the median was 0.8 too, but that range was 0.5 to 1.6, and it predicted the changes between one laboratory's films no better than assuming none. In–Zn and In–Ga–Zn oxides read 0.45 to 0.75, and no oxide of Hf or Zr could be checked. Other temperatures are nearly unchecked, and the cold values can be much lower still, as Si₃N₄'s was at 100 K.", "at_300_k_w_per_m_k": 0.859, "along_x_y_and_z_at_300_k_w_per_m_k": [0.803, 0.962, 0.813], "by_temperature_w_per_m_k": {"100 K": 0.39, "150 K": 0.564, "200 K": 0.692, "250 K": 0.787, "300 K": 0.859, "400 K": 0.957, "500 K": 1.02, "600 K": 1.06}}, "dielectric_response": {"method": "Perturbation theory in r²SCAN+rVV10 by our DFT code, on a shifted 2×2×2 mesh, with the ions' part from the harmonic modes at Γ. One soft mode can dominate that part in a cell.", "known_error": "These weren't themselves checked against measurements. In 356 oxide cells both constants were a median 2% above those of a method in VASP, whose static constant erred by about 25% against measured oxides. That one was 1.6 to 1.8 times too high for five of nine films with much La or Zr, and only 0.4 to 0.6 of the four highest measured constants, those of Nb₂O₅, SrTa₂O₆, LaLuO₃ and a bismuth borate.", "electronic_dielectric_constant": 3.79, "static_dielectric_constant": 11.8, "mean_born_charges_e": {"N": -2.44, "O": -2.13, "Si": 3.2, "Y": 3.75}}, "run_times": ["r²SCAN+rVV10 relaxation, perturbation theory with a field and Allen–Feldman sums in our DFT code (104 atoms): 465 s on 16 vCPUs (AMD EPYC)."]}